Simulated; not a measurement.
{"formula": "La4GeP2Se", "space_group": "P2/m", "property": "band gap", "method": {"name": "HSE06, without phonons or spin–orbit coupling", "program": "dft", "known_error": "In our tests HSE06 closed several narrow gaps, of up to 0.3 eV, and an optical one of 0.75 eV. A zero can also be false where the real crystal has a lower symmetry."}, "notes": ["The calculation keeps the crystal's symmetry, so it could miss a gap that needs orbitals or charges to order, or atoms to pair."], "structure": {"cell": {"a": 7.484, "b": 4.301, "c": 7.497, "beta": 109.23}, "sites": [["La", "2m", 0.2414, 0, 0.7392], ["La", "2n", 0.251, 0.5, 0.2576], ["Ge", "1a", 0, 0, 0], ["P", "1f", 0, 0.5, 0.5], ["P", "1g", 0.5, 0, 0.5], ["Se", "1e", 0.5, 0.5, 0]], "relaxed_in": "r²SCAN+rVV10", "starting_structure": "a calculated one from the Alexandria database"}, "values": {"band_gap_eV": 0.0}, "ground_state": {"method": "r²SCAN+rVV10", "program": "dft", "energy_above_hull_meV_per_atom": 18, "band_gap_eV": 0.0, "magnetic_order": "none"}, "notes_on_the_results": {"notes": ["The valence and conduction bands overlap, by at least 0.66 eV."]}, "run_times": {"this_property": ["HSE06 single point with band energies (8 atoms, 80 k-points, bands at 14 k-points): 46 s on 16 vCPUs (Intel Xeon)."]}}